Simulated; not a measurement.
{"title": "H₂O replacing Cl on (*N)₂(*NH)SiCl, on β-Si₃N₄(0001) with 6.0 NH₂ and 6.0 NH per nm²", "sort": "exchange of an end group", "process": "chemical etching, by neutral molecules or atoms in a vacuum, with no ions, light or solvent", "equation": "(*N)₂(*NH)SiCl + H₂O(g) → (*N)₂(*NH)Si(OH) + HCl(g)", "notation": "A star marks an atom that is bound to the rest of the solid, a dot a dangling bond, and (g) one molecule or atom in the gas.", "surface": "β-Si₃N₄(0001) with 6.0 NH₂ and 6.0 NH per nm². On the reacting Si atom, Cl took the place of NH₂.", "molecules": ["H₂O, water"], "series": [{"series": "A molecule breaks one of a surface atom's bonds (the proton's relay: none; the surface: β-Si₃N₄(0001) with 6.0 NH₂ and 6.0 NH per nm²; the site: 1; the bond: to Cl; the atom's end groups: Cl; the atom's bonds to the solid: 3)", "what_changes": "the etchant", "here": "H₂O"}, {"series": "A molecule breaks one of a surface atom's bonds (the etchant: H₂O; the proton's relay: none; the surface: β-Si₃N₄(0001) with 6.0 NH₂ and 6.0 NH per nm²; the site: 1; the atom's bonds to the solid: 3; the kind of bond: an end group's)", "what_changes": "the atom's end groups", "here": "Cl, bond to Cl"}, {"series": "A molecule breaks one of a surface atom's bonds (the etchant: H₂O; the proton's relay: none; the atom's end groups: Cl; the atom's bonds to the solid: 3; the kind of bond: an end group's)", "what_changes": "the surface and its site", "here": "β-Si₃N₄(0001) with 6.0 NH₂ and 6.0 NH per nm²; site 1; (*N)₂(*NH)SiCl; bond to Cl"}, {"series": "A molecule breaks one of a surface atom's bonds (the etchant: H₂O; the proton's relay: none; the surface: β-Si₃N₄(0001) with 6.0 NH₂ and 6.0 NH per nm²; the site: 1; the bond: to X; the atom's end groups: X; the atom's bonds to the solid: 3)", "what_changes": "the halogen X", "here": "Cl"}], "method": {"slab": "The slab was cut from the bulk crystal, with five atomic planes. Its lowest layers are held at the bulk's places, and their cut bonds are capped with H. Its top was annealed with the learned potential PET-MAD-S 1.6, and r²SCAN+rVV10 then chose among several forms. For this record DFT relaxed all but the 60 held atoms of the slab's 157 (Si₄₅N₆₈H₄₃Cl), in a periodic cell of 13.16 by 13.16 Å at 120° (1.50 nm²) that is 25 Å high. The cell's sides and the held atoms' places were set beforehand, with our DFT code, another plane-wave PAW code.", "dft": "Plane-wave PAW DFT in VASP 6.6.1, with a cutoff of 500 eV, the Γ point alone, Gaussian smearing of 0.01 eV and a dipole correction. Each gas is one molecule in a box, at the same cutoff. The PAW datasets are VASP's Cl_h, H_GW, N_GW_new, O_GW_new and Si, whose projectors are applied in real space on slabs. Structures were converged on r²SCAN+rVV10's own forces, to 0.03 eV/Å unless a doubt says otherwise, by our optimiser, in which a learned potential only chooses the next point. A few later relaxations took BFGS steps instead. Each energy is then a single point from a fresh start, with its total moment held at a whole number. Where a closed shell on a slab had orbitals that polarise easily, or a narrow gap, a start with opposed moments was tried too, and a triplet if that won, if the gap was narrow or, in r²SCAN+rVV10, if one atom had filled and empty levels close together. A molecule with a small gap was tried at other total moments. Other methods began from r²SCAN+rVV10's moments, and on a slab kept an open shell's total. The lowest state is given, and that search can miss a lower one. The values in HSE06-D3(BJ), rev-vdW-DF2 and RPBE are such single points on r²SCAN+rVV10's structures, and not those methods' own minima or saddles. RPBE has no dispersion term, so can put a state that dispersion binds, as it does a large adsorbed molecule, far too high. The values on a finer k-mesh are single points on the same structures. Short launches in RPBE start each run, seed its spins, and print the charges of r²SCAN+rVV10's orbitals, which they then hold still. Their energies and forces, of which VASP can warn, aren't used. HSE06's exact exchange is on VASP's coarser grid (PRECFOCK = Fast), which by an estimate puts about 1% of such cases off by 0.02 to 0.05 eV, or over 10% of a small value.", "search": "Paths were searched with the potential PET-MAD (PET-MAD-S 1.6, learned from r²SCAN without spin), with D3(BJ) added. From 1 choice of reacting atoms it relaxed 179 poses with the bonds half made, tried to climb from 30 of them to saddles, and drove the bonds from 42 other starts, and found 1 path. One of the lowest paths was then tried in DFT. Those counts are of one of this case's two tries. Each saddle has a negative curvature in DFT, and was followed down on both sides. A lower path, or another reaction altogether, may exist. Any barrier between the gas and the path's start wasn't searched for in DFT. Beside those counts, a second search from 40 new starts, with another learned potential, offered DFT no further path. The lowest product was also sought by a second search, from new starts. DFT also relaxed an adsorbed form that was built from a like step's. That gave the adsorbed complex. ", "clusters": "A value “on a cluster” is the slab's in HSE06-D3(BJ), plus the named method's less HSE06-D3(BJ)'s on H13ClN4OSi3, which is cut from each structure around the reacting atoms, with H on its 9 cut bonds. A gas is its own cluster. Those runs are PySCF's, all-electron and scalar-relativistic (X2C), with density fitting and no counterpoise correction. The functionals are in x2c-TZVPPall with added diffuse functions, and the VV10 and rVV10 terms are evaluated on densities that were converged without them. CCSD(T) is on restricted Hartree–Fock orbitals in x2c-TZVPPall, with a frozen core, and without the empty natural orbitals that MP2 and HSE06 hardly fill. MP2 adds those orbitals and the step to x2c-QZVPPall with diffuse functions, without extrapolating. Whatever the cluster leaves out, such as most of a molecule's binding by dispersion, stays the hybrid's. As a test of the cut, the change from r²SCAN+rVV10 to HSE06-D3(BJ) in the reaction energy differs by 0.02 eV between cluster and slab, or 7% of that value. In six steps of deposition, ωB97M-V's values on a cluster lay a mean 0.07 eV (6%) from its values on the whole slab in our DFT code, mostly binding more, and 0.19 eV (25%) for one adsorption.", "zero_point_terms": "They are harmonic, from the vibrations of 11 atoms at and around the reacting bonds, with all the others held. DFT's are from central differences of 0.03 Å, which soften the turning of an X–H, so that a free H₂'s or HF's reads up to about 200i cm⁻¹. "}, "known_errors": ["Where 17 saddles from the same search were set against experiments, mostly for small molecules on silicon and metals, r²SCAN+rVV10's energy from the gas was off by 0.38 eV on average (70% of their mean size), and too low in 16. Against seven measured activation energies of eliminations from silanes, halodisilanes and germanes in the gas, r²SCAN+rVV10 with zero-point terms was off by 0.18 eV on average (8%), and missed our mark on the changes between like reactions (0.28 eV off, or about 100% of their mean size). On those molecules ωB97M-V (7%) and CCSD(T) (5%) met our marks. The highest step of one atom's removal didn't predict the measured activation energies of eight whole etches of Si and SiO₂, and missed our mark. Three of those, all by halogens or their atoms, had a stage for which no path to a stable product was found, and the other five were off by 0.8 eV on average (about 80%). These checks, and any counts of repeated searches, are from calculations in our DFT code, another code. The quickest 26 of 28 steps that were searched afresh in both codes had the same sort of outcome, though in one a search found only a part of the path. Their r²SCAN+rVV10 barriers and other energies differed by a mean 0.018 eV (under 2%), and by at most 0.05 eV but for two reaction energies (0.13 and 0.28 eV), whose searches probably found different products. The other 2 weren't compared.", "In a random 44 steps with a whole barrier, a harder search from another seed moved that by a mean 0.04 eV (3%), and lowered no highest saddle by over 0.05 eV, but in two it found only a barrier 0.3 or 0.5 eV (5 or 48%) higher. Of eight with a partial or stray path, it lowered one by 1.05 eV (75% of those barriers' mean). Of 11 with no barrier, it gave a saddle in one. ", "Energies are electronic ones, extrapolated to no smearing, with no zero-point, thermal or entropy terms and no spin–orbit coupling. They hold for this slab and coverage, and the slab's size wasn't varied for this case."], "doubts": ["The crystal's own narrow channels run straight through the slab, to its held back."], "reacting_bonds": {"mechanism_searched": "The reacting Si atom gains OH, and the Cl atom from which it parts gains H.", "site_and_mechanism": "directly", "bonds_to_form": ["Si85–O158", "Cl157–H159"], "bonds_to_break": ["O158–H159", "Si85–Cl157"]}, "outcome": "Three saddles were found on the path. On the way other bonds change, and later change back (in intermediate 2, N103–H160 formed, and O158–H160 parted). A proton is held on the way by the surface's own N, so the surface helps this path as a base or a relay would. ", "values": [{"quantity": "barrier", "definition": "The energy of saddle 2 less that of the adsorbed complex. It's the path's largest rise from a minimum to a later saddle. The path itself starts 0.26 eV above the latter, and no barrier between those two was calculated. Each method takes its own largest such value, among the sound states that it calculated, so in rev-vdW-DF2 and RPBE it's from the adsorbed complex to saddle 1.", "eV": {"r²SCAN+rVV10": 1.43, "CCSD(T) on a cluster": null, "HSE06-D3(BJ)": 1.46, "rev-vdW-DF2": 1.35, "RPBE": 1.79, "ωB97M-V on a cluster": null, "r²SCAN+rVV10 on a finer k-mesh": 1.43}, "agreement": "The slab's 3 methods with dispersion span 0.11 eV, or 8% of r²SCAN+rVV10's value.", "zero_point_term_to_add_eV": {"r²SCAN+rVV10": -0.01}}, {"quantity": "saddle's energy from the gas", "definition": "The energy of saddle 2 less that of the reactants apart. It's negative where the saddle lies below the gas's level. Each method takes its own largest such value, among the sound states that it calculated, so in rev-vdW-DF2 and RPBE it's from the reactants apart to saddle 1.", "eV": {"r²SCAN+rVV10": 0.88, "CCSD(T) on a cluster": 1.11, "HSE06-D3(BJ)": 0.98, "rev-vdW-DF2": 0.89, "RPBE": 1.73, "ωB97M-V on a cluster": 1.04, "r²SCAN+rVV10 on a finer k-mesh": 0.88}, "agreement": "The slab's 3 methods with dispersion agree on the sign, and span 0.10 eV, or 11% of r²SCAN+rVV10's value. RPBE, without dispersion, has the same sign as r²SCAN+rVV10.", "zero_point_term_to_add_eV": {"r²SCAN+rVV10": 0.09}}, {"quantity": "reverse barrier, with further reactions", "definition": "The energy of saddle 2 less that of intermediate 2. It's the largest such rise on the way back from the path's end. Each method takes its own largest such value, among the sound states that it calculated, so in rev-vdW-DF2 and RPBE it's from intermediate 2 to saddle 1. It isn't that of the equation as written, since other bonds have changed too (in intermediate 2, N103–H160 formed, and O158–H160 parted).", "eV": {"r²SCAN+rVV10": 2.02, "CCSD(T) on a cluster": 2.05, "HSE06-D3(BJ)": 2.03, "rev-vdW-DF2": 1.93, "RPBE": 2.34, "ωB97M-V on a cluster": 2.01, "r²SCAN+rVV10 on a finer k-mesh": 2.02}, "agreement": "The slab's 3 methods with dispersion span 0.10 eV, or 5% of r²SCAN+rVV10's value.", "zero_point_term_to_add_eV": {"r²SCAN+rVV10": -0.02}}, {"quantity": "largest rise", "definition": "Each method's own largest rise from one state to a later one, between the reactants and the products, among the states that it calculated. In r²SCAN+rVV10 it's from the adsorbed complex to saddle 2.", "eV": {"r²SCAN+rVV10": 1.43, "CCSD(T) on a cluster": null, "HSE06-D3(BJ)": 1.46, "rev-vdW-DF2": 1.35, "RPBE": 1.79, "ωB97M-V on a cluster": null, "r²SCAN+rVV10 on a finer k-mesh": 1.43}, "agreement": "The slab's 3 methods with dispersion span 0.11 eV, or 8% of r²SCAN+rVV10's value.", "zero_point_term_to_add_eV": {"r²SCAN+rVV10": -0.01}}, {"quantity": "adsorption energy", "definition": "The energy of the adsorbed complex less that of the reactants apart. It's negative where the gas binds, before it reacts. Only places near the reacting sites were searched.", "eV": {"r²SCAN+rVV10": -0.55, "CCSD(T) on a cluster": null, "HSE06-D3(BJ)": -0.48, "rev-vdW-DF2": -0.46, "RPBE": -0.05, "ωB97M-V on a cluster": null, "r²SCAN+rVV10 on a finer k-mesh": -0.55}, "agreement": "The slab's 3 methods with dispersion agree on the sign, and span 0.09 eV, or 16% of r²SCAN+rVV10's value. RPBE, without dispersion, has the same sign as r²SCAN+rVV10.", "zero_point_term_to_add_eV": {"r²SCAN+rVV10": 0.1}}, {"quantity": "reaction energy", "definition": "The energy of the products apart less that of the reactants apart. It's negative where the step releases energy. The surface after was relaxed from this path's end, and may not be in its lowest form.", "eV": {"r²SCAN+rVV10": -0.31, "CCSD(T) on a cluster": -0.29, "HSE06-D3(BJ)": -0.21, "rev-vdW-DF2": -0.27, "RPBE": -0.29, "ωB97M-V on a cluster": -0.24, "r²SCAN+rVV10 on a finer k-mesh": -0.31}, "agreement": "The slab's 3 methods with dispersion agree on the sign, and span 0.10 eV, or 32% of r²SCAN+rVV10's value. RPBE, without dispersion, has the same sign as r²SCAN+rVV10.", "zero_point_term_to_add_eV": {"r²SCAN+rVV10": -0.02}}, {"quantity": "reaction energy before anything leaves", "definition": "The energy of the path's end less that of the reactants apart.", "eV": {"r²SCAN+rVV10": -0.93, "CCSD(T) on a cluster": -0.76, "HSE06-D3(BJ)": -0.82, "rev-vdW-DF2": -0.85, "RPBE": -0.52, "ωB97M-V on a cluster": -0.74, "r²SCAN+rVV10 on a finer k-mesh": -0.93}, "agreement": "The slab's 3 methods with dispersion agree on the sign, and span 0.11 eV, or 12% of r²SCAN+rVV10's value. RPBE, without dispersion, has the same sign as r²SCAN+rVV10.", "zero_point_term_to_add_eV": {"r²SCAN+rVV10": 0.01}}, {"quantity": "desorption energy of what leaves", "definition": "The energy of the products apart less that of the path's end. It includes the surface's relaxation afterwards, and no barrier to it was searched for.", "eV": {"r²SCAN+rVV10": 0.62, "CCSD(T) on a cluster": 0.47, "HSE06-D3(BJ)": 0.62, "rev-vdW-DF2": 0.58, "RPBE": 0.22, "ωB97M-V on a cluster": 0.5, "r²SCAN+rVV10 on a finer k-mesh": 0.62}, "agreement": "The slab's 3 methods with dispersion agree on the sign, and span 0.04 eV, or 6% of r²SCAN+rVV10's value. RPBE, without dispersion, has the same sign as r²SCAN+rVV10.", "zero_point_term_to_add_eV": {"r²SCAN+rVV10": -0.03}}], "rate_constants": {"about": "log₁₀ of rates in s⁻¹ over one saddle at one site, by harmonic transition-state theory. Each takes its method's energies, and r²SCAN+rVV10's quantum vibrations of the atoms that the zero-point terms cover, with those under 50 cm⁻¹ raised to that. The spread is that of the methods with dispersion. It isn't the whole error, since tunnelling, other paths, anharmonic motion and the other atoms' entropy are left out. None is given where a barrier is too low for the theory, or from a molecule that the method binds by under 3kT. They haven't been checked against measurements, and aren't rates of growth or etching.", "tables": [{"of": "From the gas over saddle 2. It's for a free site and an ideal gas at 1 Torr, and holds while adsorbed molecules mostly desorb again. None is given where they would mostly fill the site. In RPBE another of the path's rises is larger, so there the step can be slower than this.", "rates": [{"celsius": 25, "log10_per_second": {"r²SCAN+rVV10": -14.4, "CCSD(T) on a cluster": -18.4, "HSE06-D3(BJ)": -16.1, "rev-vdW-DF2": -14.5, "RPBE": -27.3, "ωB97M-V on a cluster": -17.1}, "spread_in_decades": 4.0}, {"celsius": 250, "log10_per_second": {"r²SCAN+rVV10": -7.8, "CCSD(T) on a cluster": -10.0, "HSE06-D3(BJ)": -8.8, "rev-vdW-DF2": -7.8, "RPBE": -15.1, "ωB97M-V on a cluster": -9.3}, "spread_in_decades": 2.2}, {"celsius": 600, "log10_per_second": {"r²SCAN+rVV10": -4.2, "CCSD(T) on a cluster": -5.5, "HSE06-D3(BJ)": -4.8, "rev-vdW-DF2": -4.2, "RPBE": -8.6, "ωB97M-V on a cluster": -5.1}, "spread_in_decades": 1.3}]}, {"of": "From the adsorbed complex over saddle 2. The molecule can desorb instead, so this doesn't rank gases by how readily they react.", "rates": [{"celsius": 25, "log10_per_second": {"r²SCAN+rVV10": -12.1, "HSE06-D3(BJ)": -12.6, "rev-vdW-DF2": -10.5, "RPBE": null}, "spread_in_decades": 2.1}, {"celsius": 250, "log10_per_second": {"r²SCAN+rVV10": -1.9, "HSE06-D3(BJ)": -2.2, "rev-vdW-DF2": -1.0, "RPBE": null}, "spread_in_decades": 1.2}, {"celsius": 600, "log10_per_second": {"r²SCAN+rVV10": 3.4, "HSE06-D3(BJ)": 3.3, "rev-vdW-DF2": 4.0, "RPBE": null}, "spread_in_decades": 0.7}]}]}, "notes": ["A separate search over sites and conformers found no product of this equation alone that lies more than 0.05 eV below this path's.", "CCSD(T) on a cluster gave no energy for the adsorbed complex. That calculation wasn't run.", "ωB97M-V on a cluster gave no energy for the adsorbed complex. That calculation wasn't run."], "states": {"about": "All of these are r²SCAN+rVV10's, unless a key names another method. An atom's number is its place in the cell, and a bonded neighbour is any atom within about 1.3 times the sum of the covalent radii, which at a saddle can be a mere contact. Energies count from the surface before the step, with any arriving gas far away. An imaginary wavenumber is from DFT's curvature along a direction that the optimiser's model gave, so its size is roughly a lower limit. Stiff vibrations are the harmonic ones above 1300 cm⁻¹, of the atoms around the reacting bonds alone. A slab's gap and edges are those of the whole thin slab at its k-points, surface states and underside included, so they aren't the material's own. Where a molecule has no bound empty level, its LUMO is a state of its box. The dipole is the whole cell's, and is positive where its positive end is on top. Bader's charges are from VASP's smooth valence density, in basins that critic2 found, and in tests lay up to 0.23 e from those of our DFT code (about 6% of Si's, and 10% of H's). ", "in_order": [{"state": "the surface before the step", "is": "a minimum", "lengths_Å": {"Si85–Cl157": 2.1}, "stiff_vibrations_per_cm": [3387, 3470], "bonded_neighbours_Å": {"Si85": "N99 1.69, N94 1.71, N79 1.72, Cl157 2.10", "Cl157": "Si85 2.10"}, "bader_charges_e": {"Si85": 3.05, "Cl157": -0.79}, "gap_eV": {"r²SCAN+rVV10": 3.91, "HSE06-D3(BJ)": 4.36}, "band_edges_from_the_vacuum_eV": {"r²SCAN+rVV10": {"highest_filled": -4.51, "lowest_empty": -0.6}, "HSE06-D3(BJ)": {"highest_filled": -5.13, "lowest_empty": -0.77}}, "dipole_e_Å": 0.53}, {"state": "the arriving gas", "is": "a molecule of H₂O", "lengths_Å": {"O158–H159": 0.96}, "stiff_vibrations_per_cm": [1629, 3778, 3882], "bonded_neighbours_Å": {"O158": "H159 0.96, H160 0.96", "H159": "O158 0.96"}, "bader_charges_e": {"O158": -1.25, "H159": 0.62}, "homo_lumo_gap_eV": {"r²SCAN+rVV10": 7.19, "HSE06-D3(BJ)": 7.95}}, {"state": "the adsorbed complex", "is": "a minimum off the path, the lowest that was found with the gas whole, which may lie at another site", "energy_eV": -0.55, "lengths_Å": {"O158–H159": 0.98, "H159–N134": 1.88, "H160–N148": 1.95}, "stiff_vibrations_per_cm": [1681, 3360, 3428, 3476, 3512], "bonded_neighbours_Å": {"N134": "H138 1.02, H136 1.02, Si87 1.75", "N148": "H154 1.02, H151 1.02, Si91 1.75", "O158": "H160 0.98, H159 0.98", "H159": "O158 0.98", "H160": "O158 0.98"}, "bader_charges_e": {"N134": -1.61, "N148": -1.63, "O158": -1.35, "H159": 0.64, "H160": 0.64, "sum over the atoms from the gas": -0.07}, "gap_eV": {"r²SCAN+rVV10": 4.05, "HSE06-D3(BJ)": 4.59}, "dipole_e_Å": 0.24}, {"state": "the path's start", "is": "a minimum", "energy_eV": -0.29, "lengths_Å": {"Si85–O158": 4.87, "Cl157–H159": 3.4, "O158–H159": 0.96, "Si85–Cl157": 2.12}}, {"state": "saddle 1", "is": "a saddle", "energy_eV": 0.83, "lengths_Å": {"Si85–O158": 2.45, "Cl157–H159": 2.8, "O158–H159": 0.96, "Si85–Cl157": 2.15}, "angles_deg": {"H159–O158–Si85": 109, "Cl157–Si85–O158": 75, "O158–H159–Cl157": 81, "Si85–Cl157–H159": 71}, "stiff_vibrations_per_cm": [1536, 3247, 3327, 3372, 3746], "bonded_neighbours_Å": {"Si85": "N99 1.70, N94 1.73, N79 1.74, Cl157 2.15", "Cl157": "Si85 2.15", "O158": "H159 0.96, H160 0.99", "H159": "O158 0.96"}, "bader_charges_e": {"Si85": 3.04, "Cl157": -0.79, "O158": -1.37, "H159": 0.66}, "gap_eV": {"r²SCAN+rVV10": 3.87, "HSE06-D3(BJ)": 4.35}, "dipole_e_Å": 0.53}, {"state": "intermediate 1", "is": "a minimum", "energy_eV": 0.8, "lengths_Å": {"Si85–O158": 2.01, "Cl157–H159": 2.86, "O158–H159": 0.97, "Si85–Cl157": 2.2}}, {"state": "saddle 2", "is": "a saddle", "energy_eV": 0.88, "lengths_Å": {"Si85–O158": 1.95, "Cl157–H159": 2.37, "O158–H159": 0.97, "Si85–Cl157": 2.32}, "angles_deg": {"H159–O158–Si85": 109, "Cl157–Si85–O158": 77, "O158–H159–Cl157": 98, "Si85–Cl157–H159": 63}, "stiff_vibrations_per_cm": [1317, 1596, 1975, 3296, 3347, 3748], "bonded_neighbours_Å": {"Si85": "N99 1.72, N94 1.77, N79 1.78, O158 1.95, Cl157 2.32", "Cl157": "Si85 2.32", "O158": "H159 0.97, H160 1.07, Si85 1.95", "H159": "O158 0.97"}, "bader_charges_e": {"Si85": 3.04, "Cl157": -0.78, "O158": -1.39, "H159": 0.65}, "gap_eV": {"r²SCAN+rVV10": 3.89, "HSE06-D3(BJ)": 4.35}, "dipole_e_Å": 0.48}, {"state": "intermediate 2", "is": "a minimum", "energy_eV": -1.14, "lengths_Å": {"Si85–O158": 1.63, "Cl157–H159": 1.88, "O158–H159": 1.02, "Si85–Cl157": 3.95}, "stiff_vibrations_per_cm": [1627, 2673, 2845, 2997, 3398], "bonded_neighbours_Å": {"Si85": "O158 1.63, N99 1.70, N94 1.71, N79 1.75", "Cl157": "none", "O158": "H159 1.02, Si85 1.63", "H159": "O158 1.02"}, "bader_charges_e": {"Si85": 3.13, "Cl157": -0.79, "O158": -1.5, "H159": 0.65}, "gap_eV": {"r²SCAN+rVV10": 4.45, "HSE06-D3(BJ)": 5.01}, "dipole_e_Å": -0.37, "other_bonds_since_the_reactants": "N103–H160 formed, and O158–H160 parted"}, {"state": "saddle 3", "is": "a saddle", "energy_eV": -0.91, "lengths_Å": {"Si85–O158": 1.68, "Cl157–H159": 1.67, "O158–H159": 1.11, "Si85–Cl157": 3.93}, "angles_deg": {"H159–O158–Si85": 122, "Cl157–Si85–O158": 37, "O158–H159–Cl157": 177, "Si85–Cl157–H159": 22}, "imaginary_wavenumber_per_cm": 330, "stiff_vibrations_per_cm": [1347, 1547, 1826, 3156, 3382], "bonded_neighbours_Å": {"Si85": "O158 1.68, N99 1.69, N94 1.70, N79 1.72", "Cl157": "H159 1.67", "O158": "H159 1.11, H160 1.11, Si85 1.68", "H159": "O158 1.11, Cl157 1.67"}, "bader_charges_e": {"Si85": 3.13, "Cl157": -0.74, "O158": -1.46, "H159": 0.61}, "gap_eV": {"r²SCAN+rVV10": 4.32, "HSE06-D3(BJ)": 4.87}, "dipole_e_Å": -0.15}, {"state": "the path's end", "is": "a minimum", "energy_eV": -0.93, "lengths_Å": {"Si85–O158": 1.67, "Cl157–H159": 1.39, "O158–H159": 1.45, "Si85–Cl157": 4.04}, "stiff_vibrations_per_cm": [1620, 3009, 3261, 3383], "bonded_neighbours_Å": {"Si85": "O158 1.67, N99 1.70, N94 1.71, N79 1.73", "Cl157": "H159 1.39", "O158": "H160 1.00, Si85 1.67", "H159": "Cl157 1.39"}, "bader_charges_e": {"Si85": 3.13, "Cl157": -0.57, "O158": -1.47, "H159": 0.48}, "gap_eV": {"r²SCAN+rVV10": 4.13, "HSE06-D3(BJ)": 4.64}, "dipole_e_Å": 0.12}, {"state": "the surface after the step", "is": "a minimum", "lengths_Å": {"Si85–O158": 1.64}, "stiff_vibrations_per_cm": [3311, 3390, 3442], "bonded_neighbours_Å": {"Si85": "O158 1.64, N99 1.71, N94 1.72, N79 1.74", "O158": "H160 0.98, Si85 1.64"}, "bader_charges_e": {"Si85": 3.13, "O158": -1.5}, "gap_eV": {"r²SCAN+rVV10": 3.91, "HSE06-D3(BJ)": 4.35}, "band_edges_from_the_vacuum_eV": {"r²SCAN+rVV10": {"highest_filled": -4.48, "lowest_empty": -0.58}, "HSE06-D3(BJ)": {"highest_filled": -5.1, "lowest_empty": -0.76}}, "dipole_e_Å": 0.55}, {"state": "the leaving gas", "is": "a molecule of HCl", "lengths_Å": {"Cl157–H159": 1.28}, "stiff_vibrations_per_cm": [2973], "bonded_neighbours_Å": {"Cl157": "H159 1.28", "H159": "Cl157 1.28"}, "bader_charges_e": {"Cl157": -0.29, "H159": 0.29}, "homo_lumo_gap_eV": {"r²SCAN+rVV10": 7.8, "HSE06-D3(BJ)": 8.31}}]}, "structures": {"about": "Positions in Å of the reacting groups and the atoms that hold them, with the vacuum along +z. The minima and saddles are r²SCAN+rVV10's. The slab is periodic in its plane, so two bonded atoms may be printed a cell apart.", "the path's start": "N79 1.96 1.38 11.56; Si85 1.52 2.26 12.97; N94 2.19 3.81 13.14; N99 -0.16 2.42 12.95; Cl157 2.04 1.34 14.81; O158 -0.06 -0.48 16.68; H159 0.16 0.15 17.37; H160 0.48 -0.19 15.93", "saddle 1": "N79 1.92 1.36 11.61; Si85 1.45 2.24 13.04; N94 2.18 3.81 13.12; N99 -0.21 2.63 12.96; Cl157 2.24 1.52 14.91; O158 0.16 0.21 13.54; H159 -0.24 0.31 14.42; H160 0.99 -0.32 13.62", "saddle 2": "N79 1.91 1.34 11.62; Si85 1.40 2.15 13.12; N94 2.15 3.75 13.10; N99 -0.24 2.65 12.96; Cl157 2.42 1.79 15.17; O158 0.58 0.49 13.71; H159 0.48 0.52 14.67; H160 1.32 -0.26 13.51", "saddle 3": "N79 1.94 1.36 11.53; Si85 1.51 2.23 12.96; N94 2.19 3.77 13.19; N99 -0.17 2.43 12.92; Cl157 3.81 1.75 16.11; O158 1.85 1.17 14.23; H159 2.61 1.40 15.00; H160 1.91 0.14 13.81", "the path's end": "N79 1.95 1.37 11.54; Si85 1.52 2.23 12.98; N94 2.19 3.79 13.18; N99 -0.16 2.43 12.93; Cl157 3.58 2.11 16.45; O158 1.94 1.29 14.29; H159 2.76 1.69 15.41; H160 1.92 0.32 14.02"}, "run_times": ["search for the step's paths with the learned potential PET-MAD and D3(BJ), 2 runs (160 atoms): 10,846 to 13,154 s each on 16 vCPUs (Intel Xeon).", "starts for a second search with the learned potential PET-MAD and D3(BJ), 2 runs (160 atoms): 534 to 564 s each on 8 vCPUs (AMD EPYC).", "searches for saddles and their ends with a learned potential, and not DFT, 2 runs (160 atoms): 85 to 95 s each on one shared H100.", "search for the lowest product with the learned potential PET-MAD and D3(BJ) (160 atoms): 493 s on 16 vCPUs (AMD EPYC).", "first guesses at the step's saddles with the learned potential PET-MAD and D3(BJ) (160 atoms): 593 s on 16 vCPUs (AMD EPYC).", "relaxations with a learned potential, and not DFT (158 atoms): 20 s on one shared H100.", "checks of the proposed structures with the learned potential PET-MAD and D3(BJ) (160 atoms): 82 s on 8 vCPUs (AMD EPYC).", "single points of a molecule or a capped cluster in HSE06-D3(BJ), ωB97M-V, r²SCAN+rVV10, in a triple-zeta basis, in PySCF, 9 runs (2 to 22 atoms): 8 to 203 s each on 8 vCPUs (AMD EPYC, Intel Xeon).", "CCSD(T) of a molecule or a capped cluster in a triple-zeta basis, with MP2 in a quadruple-zeta one, in PySCF, 7 runs (19 to 22 atoms): 282 to 1,591 s each on 16 vCPUs (AMD EPYC).", "CCSD(T) of a molecule or a capped cluster in a triple-zeta basis, with MP2 in a quadruple-zeta one, in PySCF, 2 runs (2 to 3 atoms): 6 s each on 8 vCPUs (AMD EPYC)."]}